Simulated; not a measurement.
{"formula": "Y2SiO5", "space_group": "C2/c", "property": "a calculation that gave no result", "of": {"calculation": "a search for hops corrected by DFT", "settings": {"ion": "Y", "by": "vacancy", "directions": 1}}, "method": {"name": "a search for hops corrected by DFT, for the crystal as relaxed in r²SCAN", "program": "UPET 0.3.1, and the DFT code"}, "notes": ["The remaining notes are on the crystal's structure and ground state.", "The gap in r²SCAN is typically 20 to 30% too narrow, by our tests."], "structure": {"cell": {"a": 14.431, "b": 6.739, "c": 10.426, "beta": 122.2}, "sites": [["Y", "8f", 0.0367, 0.2446, 0.4653], ["Y", "8f", 0.1416, 0.1234, 0.8352], ["Si", "8f", 0.1814, 0.4094, 0.3075], ["O", "8f", 0.0178, 0.0954, 0.8974], ["O", "8f", 0.0898, 0.4978, 0.1415], ["O", "8f", 0.1191, 0.2133, 0.3206], ["O", "8f", 0.2036, 0.1466, 0.6751], ["O", "8f", 0.2005, 0.4319, 0.9371]], "relaxed_in": "r²SCAN", "starting_structure": "a measured one from the Crystallography Open Database"}, "ground_state": {"method": "r²SCAN", "program": "dft", "energy_above_hull_meV_per_atom": 0, "magnetic_order": "none"}, "notes_on_the_results": {"notes": ["No barrier is given for Y by vacancies, since DFT didn't settle the saddle in 10 steps from the learned potential's structure. The search ran in the learned potential PET-OMat, in a supercell of 96 atoms that repeats every 10.4 Å, with the crystal's lattice held. The vacancy is made by removing Y³⁺, against a uniform background charge. A real vacancy may take a lower charge than that. As the potential relaxes it, without DFT, the vacancy is lowest at Y1. It is 0.03 eV higher at Y2. In r²SCAN, with the potential's correction for the cell's size, Y1 is the lowest, and Y2 is 0.19 eV higher. Energies are counted from the vacancy's lowest form, and the potential's values, with the same correction for the cell's size, are in brackets. Those come from structures that the potential relaxed and DFT didn't. The vacancy's hops calculated in r²SCAN are one from Y1 to Y2, of 3.53 Å, with its saddle at 1.51 eV (1.62); one from Y1 to Y1, of 3.78 Å, at 2.00 eV (1.91); one from Y1 to Y2, of 4.70 Å, at 2.03 eV (1.84); one from Y1 to Y2, of 3.41 Å, at 2.06 eV (1.82); one from Y2 to Y2, of 3.61 Å, at 2.11 eV (2.05); one from Y1 to Y2, of 4.16 Å, at 2.76 eV (2.19). DFT's steps broke off before they had settled the saddle at 2.76 eV, so that energy is only the last step's, and is no result. The potential's own energies, on structures that it relaxed and DFT didn't, give 1.82 eV. Taken as they stand, DFT's give a path along c at 2.00 eV, which includes −0.02 eV for the cell's size, from structures that the potential relaxed and DFT didn't. That figure comes from a run that broke down, so it is no result. The path also needs 1 other kind of hop, with a lower saddle, which only the potential calculated. Within one search, any second potential only recalculates the energies, with no atom moved, and its figures aren't given here."]}, "run_times": {"this_calculation": ["The learned potential PET-MAD, relaxations and nudged elastic bands for a vacancy's hops (95 atoms, at least 10 paths, minima and saddles relaxed again with 191 atoms): 70 min on 16 vCPUs (AMD EPYC).", "The learned potential PET-OMat, relaxations and nudged elastic bands for a vacancy's hops (95 atoms, at least 9 paths, minima and saddles relaxed again with 191 atoms): 21 min on 16 vCPUs (AMD EPYC).", "The learned potential PET-OMat, finite-difference Hessian to precondition DFT's steps, 8 runs (95 atoms): 63 to 73 s each on 4 vCPUs, summing to 9.0 min.", "r²SCAN single point, 52 runs (95 atoms, 1 k-point, charged cell): 19 to 33 s each on 4 vCPUs (AMD EPYC), summing to 24 min.", "Together these used 26 vCPU-hours."]}}